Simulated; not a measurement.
{"series": "Ga on Ba's site in different crystals", "what_changes": "the host, in order of its band gap", "about": "These values are gathered from the members' own records, and the series may have further members that aren't given here. A pair of members is compared in the methods that have both. The methods disagree on it if two put it in opposite orders, each by more than any stated margin, and it's otherwise too close to tell if one is within that margin. Signs are counted likewise. A percentage is null where the mean size is within the margin. Agreement between methods doesn't show that they're right.", "quantities": [{"quantity": "the donor level, at which it stops being positive, in eV below the conduction-band bottom", "methods_and_checks": ["Each member is one guest atom in a supercell at one k-point, corrected for the cell's size, and usually by a larger cell in r²SCAN, which in narrow gaps has four. With VASP its structures were searched for in PBEsol and relaxed in r²SCAN, with rVV10 where that is named. The hybrids HSE06 and DD-RSH-CAM, in our DFT code, start mainly from those and from each other's, and r²SCAN's levels are set against HSE06's band edges, so the three aren't independent. Spin–orbit coupling is left out. Where an element has several sites, members may be on different ones. A value that isn't settled is left out, and the members' own records have further doubts. On 104 measured levels r²SCAN was 14% of the gap off on average, which passed our mark. It missed on 3d metals on a site and in Ge. On 105 measured levels HSE06 was 13% of the gap off on average, which passed our mark. It missed on 3d metals on a site, on interstitials and in Ge. On 98 measured levels DD-RSH-CAM was 16% of the gap off on average, which passed our mark. It missed on 3d metals on a site, on interstitials, in Ge, on single acceptors, on interstitial hydrogen and on 3d metals. The tests of the method as it's run here weren't blind: the calculation, and our rules for which values count, were refined after results on those cases had been seen, though nothing was fitted to them. In earlier blind tests against measurement, all three passed our mark on hydrogen and missed it on single donors, and r²SCAN passed it on 3d metals and missed it on single acceptors. A level in the gap is never negative, so the tally of signs says nothing here."], "members": [{"member": "BaTiO3 (P4mm)", "note": "It is (+1/−1) in HSE06 and DD-RSH-CAM. It isn't settled in r²SCAN. The host is probably unstable at 0 K.", "HSE06": 0.43, "DD-RSH-CAM": 0.74}, {"member": "BaTiO3 (R3m)", "note": "It is (+1/−1) in each method.", "r²SCAN": 1.11, "HSE06": 1.14, "DD-RSH-CAM": 1.47}], "agreement": {"margin": 0.05, "all methods": {"on_each_member's_sign": {"agree": 2, "disagree": 0}, "on_each_pair's_order": {"agree": 1, "disagree": 0}}, "DD-RSH-CAM against HSE06": {"on_each_member's_sign": {"agree": 2, "disagree": 0}, "on_each_pair's_order": {"agree": 1, "disagree": 0}, "mean_difference": 0.32, "mean_absolute_difference_as_percent_of_the_mean_size": 40.8, "mean_absolute_difference_in_changes_between_members_as_percent_of_their_mean_size": 2.8}}}, {"quantity": "the acceptor level, at which it turns negative, in eV above the valence-band top", "methods_and_checks": ["Each member is one guest atom in a supercell at one k-point, corrected for the cell's size, and usually by a larger cell in r²SCAN, which in narrow gaps has four. With VASP its structures were searched for in PBEsol and relaxed in r²SCAN, with rVV10 where that is named. The hybrids HSE06 and DD-RSH-CAM, in our DFT code, start mainly from those and from each other's, and r²SCAN's levels are set against HSE06's band edges, so the three aren't independent. Spin–orbit coupling is left out. Where an element has several sites, members may be on different ones. A value that isn't settled is left out, and the members' own records have further doubts. On 104 measured levels r²SCAN was 14% of the gap off on average, which passed our mark. It missed on 3d metals on a site and in Ge. On 105 measured levels HSE06 was 13% of the gap off on average, which passed our mark. It missed on 3d metals on a site, on interstitials and in Ge. On 98 measured levels DD-RSH-CAM was 16% of the gap off on average, which passed our mark. It missed on 3d metals on a site, on interstitials, in Ge, on single acceptors, on interstitial hydrogen and on 3d metals. The tests of the method as it's run here weren't blind: the calculation, and our rules for which values count, were refined after results on those cases had been seen, though nothing was fitted to them. In earlier blind tests against measurement, all three passed our mark on hydrogen and missed it on single donors, and r²SCAN passed it on 3d metals and missed it on single acceptors. A level in the gap is never negative, so the tally of signs says nothing here."], "members": [{"member": "BaTiO3 (P4mm)", "note": "It is (+1/−1) in HSE06 and DD-RSH-CAM. It isn't settled in r²SCAN. The host is probably unstable at 0 K.", "HSE06": 2.92, "DD-RSH-CAM": 3.57}, {"member": "BaTiO3 (R3m)", "note": "It is (+1/−1) in each method.", "r²SCAN": 2.85, "HSE06": 3.02, "DD-RSH-CAM": 3.72}], "agreement": {"margin": 0.05, "all methods": {"on_each_member's_sign": {"agree": 2, "disagree": 0}, "on_each_pair's_order": {"agree": 1, "disagree": 0}}, "DD-RSH-CAM against HSE06": {"on_each_member's_sign": {"agree": 2, "disagree": 0}, "on_each_pair's_order": {"agree": 1, "disagree": 0}, "mean_difference": 0.675, "mean_absolute_difference_as_percent_of_the_mean_size": 22.7, "mean_absolute_difference_in_changes_between_members_as_percent_of_their_mean_size": 50.0}}}, {"quantity": "formation energy from the elements at 0 K, with the Fermi level in mid-gap, in eV", "methods_and_checks": ["The guest comes from its element at 0 K, and any atom that it replaces returns to its own, so no compound limits their chemical potentials. The Fermi level is in the middle of HSE06's gap, and each method has its own lowest charge there. The elements have r²SCAN's structures and magnetic orders in each method, but for weak moments and moves worth under 0.05 eV, and any change that r²SCAN found in a larger supercell is added in each. Unless it's noted otherwise, the r²SCAN and rev-vdW-DF2 values are VASP's, shifted by our DFT code's difference from it on single points in r²SCAN. The HSE06 value comes from the same code and supercells as its levels, with no dispersion forces. The rev-vdW-DF2 value comes from single points in VASP on r²SCAN's structures and spins, at each charge within 0.5 eV of the lowest in r²SCAN. HSE06's and rev-vdW-DF2's formation energies haven't been checked against measurements."], "members": [{"member": "BaTiO3 (P4mm)", "note": "The host is probably unstable at 0 K.", "r²SCAN": 4.2, "HSE06": 3.75, "rev-vdW-DF2": 4.42}, {"member": "BaTiO3 (R3m)", "r²SCAN": 4.69, "HSE06": 4.4, "rev-vdW-DF2": 4.86}], "agreement": {"margin": 0.1, "all methods": {"on_each_member's_sign": {"agree": 2, "disagree": 0}, "on_each_pair's_order": {"agree": 1, "disagree": 0}}, "HSE06 against r²SCAN": {"on_each_member's_sign": {"agree": 2, "disagree": 0}, "on_each_pair's_order": {"agree": 1, "disagree": 0}, "mean_difference": -0.37, "mean_absolute_difference_as_percent_of_the_mean_size": 8.3, "mean_absolute_difference_in_changes_between_members_as_percent_of_their_mean_size": 32.7}, "rev-vdW-DF2 against r²SCAN": {"on_each_member's_sign": {"agree": 2, "disagree": 0}, "on_each_pair's_order": {"agree": 1, "disagree": 0}, "mean_difference": 0.195, "mean_absolute_difference_as_percent_of_the_mean_size": 4.4, "mean_absolute_difference_in_changes_between_members_as_percent_of_their_mean_size": 10.2}}}]}